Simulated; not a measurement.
{"title": "A matched pair for the selective deposition of Mo: MoCl₅, with SiMe₂Cl₂ as the inhibitor, on TiN(100) and on SiO₂", "precursor": "MoCl₅ [molybdenum pentachloride]", "inhibitor": "SiMe₂Cl₂ [dichlorodimethylsilane]", "co-reactant": "H₂ [hydrogen]", "series": ["Selective deposition: MoCl₅ [molybdenum pentachloride], after each inhibitor, on two surfaces. The first is bare TiN(100), and the second is amorphous SiO₂ with 4.1 OH per nm²"], "method": "Plane-wave PAW DFT, on periodic slabs. Learned potentials quenched any glass and proposed the poses and paths, and r²SCAN+rVV10 refined the lowest, so it gives the structures, bond lengths and charges. The other functionals' energies are single points on those structures, with hybrids only where the slab has a gap. A lower pose or path may exist, and only a few sorts of first reaction were searched. On a layer those were up to three sorts at what is left of the surface, and one attack on the inhibitor.", "known_errors": "Such calculations failed our test of whether they predict a measured selectivity. A kinetic rule, which we fixed beforehand, turned their energies into a call of growth on one surface, on the other, or with no selectivity. It was right for 22 of 50 published cases (44%), where always saying “no selectivity” is right for 25. Of the 25 selective cases it got 6 and had 3 backwards, and it called 9 of the other 25 selective. Where all the functionals agreed it was right for 19 of 38. On 24 further cases it got 11, as does that same guess. This tests the slabs, the energies and that rule together, and says nothing of any one energy's accuracy. The simpler comparisons of rates that are given here weren't tested themselves, and neither they nor the methods' agreement should be read as a forecast of whether or where a film grows. Each surface is one small, ideal patch, which is taken to stay as it is. A rate is that of the most reactive site that was found, however scarce, so a face with few such sites can seem as reactive as one with many. Steps, grain boundaries, dirt, later reactions, the precursor's decomposition in the gas and the growth of nuclei are left out, so a ratio of first steps' rates isn't a film's selectivity. This method's transition states missed our check against measurements: r²SCAN+rVV10 put 18 of 19, mostly of small molecules on silicon and metals, lower against the gas than experiments do, and was off by 0.38 eV on average (76% of their mean size, or 3.7 decades in a rate at 250 °C), and rev-vdW-DF2 by 0.30 eV (59%). A second check judged r²SCAN+rVV10's mean errors by pass marks that we fixed beforehand. Its measurements are mostly of small molecules, and its desorptions mostly of weakly bound ones, near 200 K. The 55 free-energy barriers to desorption from metals were 22% off, mostly too high, which passes, but is no better than guessing one value for all (rev-vdW-DF2 was 30% off, mostly too low, and misses). Without Au and Ag r²SCAN+rVV10's error is 32%, which would miss. The 31 on bare oxides and graphite were 18% off, which passes (rev-vdW-DF2 was 29% off, and misses). The 20 prefactors of desorption were 1.5 decades off, mostly too high, which only just passes, but is no better than guessing one value for all. The 16 free-energy barriers to a first reaction on metals were 26% off, mostly too low, which misses (rev-vdW-DF2 was 26% off, mostly too low, and misses). The 14 free-energy barriers to a layer's decomposition on metals were 51% off, mostly too high, which misses, and is no better than guessing one value for all (rev-vdW-DF2 was 50% off, and misses). The worst was four times too high, in a perfect layer that left its fragments no free site, and 3 more layers gave no value. The 10 chances that a precursor reacts at a collision were 4.2 decades off, too high in 8, which misses, and is no better than guessing one value for all (rev-vdW-DF2 was 4.0 decades off, too high in 8, and misses). About half of those references are our estimates from the dose that saturates a face, whereas the calculation is for its best site. The 12 chances that H₂ or CH₄ reacts at a collision with a metal were 1.6 decades off, too high in 12, which passes (rev-vdW-DF2 was 1.0 decades off, too high in 10, and passes). The 43 full layers' densities were 27% off, which misses. On metals the outcome was right for 42 of 43 molecules that react on heating, and 18 of 27 that leave whole, which misses. Another 5 of its slowest cases hadn't ended. No rate was checked for a precursor of Mo, Ru or Hf, on a native oxide, or for any precursor on a layer. The SiO₂ slab isn't in its lowest form. The values here count from the slab as it was prepared, unless they say otherwise.", "definitions": "Energies are electronic ones, in eV, with no zero-point term. A binding energy, a top and a reaction energy count from the surface and the molecule apart, and are negative where they lie lower. A reaction's top is its highest saddle, or what stands in for one, and its products may lie higher still. Its barrier is that top above the whole molecule's bound state, as it's given. No barrier was searched between that state and the gas or a path's start, so the desorption barrier is taken as the binding's size. A reaction's values are those of the site where its path was followed, and its product may lie lower at another. A table of the fastest reaction's rates takes each method's own fastest at each temperature. But on a layer each reaction's way in from the gas was followed too, and gives the top where it's the harder step. A layer's loss counts from the intact layer, with any co-reactant apart. It's that of one of the better-held molecules, so a weaker one may go sooner, and the last ones later. A method that has no value for it is given r²SCAN+rVV10's in the fates. Those and the uptakes are a freshly dosed layer's, before any co-reactant. A star marks what is bound to the surface, and ·H a molecule or ligand that has taken up a hydrogen.", "rates": {"about": "Rates are by transition-state theory, from each named method's energies on r²SCAN+rVV10's structures, with a value for each temperature. The spread is the range of the methods' logarithms. rev-vdW-DF2 and optB88-vdW are close kin, so their agreement shows little. Gases are ideal, with their translation, rigid rotation, symmetry number and spin. Calculated vibrations are r²SCAN+rVV10's harmonic ones, of the whole molecule and of the surface's light atoms that it engages. A small imaginary one counts as real, and any under 50 cm⁻¹ is raised to that. Vibrations from the clean face are r²SCAN+rVV10's harmonic ones for the same sort of state without the inhibitor, so they leave out any entropy that crowding takes. Estimated vibrations come from a rule of ours, which turns a gas's rigid motions into soft vibrations and is fitted to calculated ones, so their prefactors are only typical ones. On 919 calculated states, most of them outside that fit, it misses the free energy's thermal part by 12% on average (about 13-fold in a rate at 280 °C), and by far more with bulky ligands, so it's shifted to match a like calculated state where there is one. Every site is taken to cover 0.2 nm², to match the calculated one, to ignore its neighbours and to trap each molecule that strikes it while it's empty. Desorption follows from that by detailed balance. “At once” marks a constant over kT/h, about 10¹³ s⁻¹, where this theory fails and no spread is given. A reaction's rate is how fast an unreacted site is converted for good, if that were its only reaction. A product can fall back until its by-product leaves, or until a further step uses it up, which is assumed to take a second. Only the time that a site spends unreacted is counted, so a rate can exceed that step's. A layer's group that leaves as a molecule counts as lost only once it's in the gas. The rate includes the wait for a molecule, so it can't exceed the collisions, and methods that all reach that limit may still differ on the barrier. Tunnelling, other conformers and a weakly bound molecule's free gliding are left out, so the spread isn't the whole error. These are single steps on an ideal face, and not rates of growth.", "celsius": [250, 400, 550], "pressures_Pa": {"precursor": 10, "inhibitor": 100, "co-reactant": 100}}, "surfaces": {"TiN(100)": {"is": "bare TiN(100)", "work_function_eV": {"r²SCAN+rVV10": 2.79}}, "SiO₂": {"is": "amorphous SiO₂ with 4.1 OH per nm²", "note": "This is one patch of 1.5 nm² of one glass, whose sites differ from each other and from other patches'. It has strained small rings, and hollows about 5 Å deep.", "slab's_band_edges_from_the_vacuum_eV": {"r²SCAN+rVV10": {"highest_filled": -8.15, "lowest_empty": -1.93}, "HSE06-D3(BJ)": {"highest_filled": -9.09, "lowest_empty": -1.75}}}}, "precursor_on_the_clean_surfaces": {"TiN(100)": {"cell": "1.16 nm², 104 atoms before the gas, 3×3 k-points and 510 eV", "whole_molecule": {"held_by": "4 bonds between its Cl and the face's Ti and 1 bond between its Mo and the face's N", "shortest_distances_Å": {"its Cl to the face's Ti": 2.42, "its Mo to the face's N": 2.23}, "its_most_stretched_bond": "Mo–Cl, by 10%", "bader_charge_of_the_bound_molecule_e": -1.43, "binding_energy_eV": {"r²SCAN+rVV10": -6.57, "rev-vdW-DF2": -5.69, "optB88-vdW": -5.89, "spread": "0.88 eV (13%)"}, "vibrations": "calculated", "desorption": {"log10_prefactor_per_second_at_400_C": 18.9, "log10_rate_constant_per_second": {"r²SCAN+rVV10": [-43.1, -29.3, -20.5], "rev-vdW-DF2": [-34.6, -22.7, -15.1], "optB88-vdW": [-36.6, -24.2, -16.4], "spread": [8.5, 6.6, 5.4]}}}, "fastest_reaction_by_r²SCAN+rVV10_at_400_C": {"equation": "MoCl₅ → MoCl₄* + Cl*", "doubts": ["Some of these results are doubtful; see the notes after them."], "sort": "scission of its Mo–Cl bond", "lengths_at_its_top_Å": {"Mo–Cl, parting": 3.46}, "bader_charge_of_the_gas's_atoms_at_its_end_e": -1.78, "barrier_eV": {"r²SCAN+rVV10": 0.94, "rev-vdW-DF2": 0.86, "optB88-vdW": 0.83, "spread": "0.11 eV (12%)"}, "top_eV": {"r²SCAN+rVV10": -5.63, "rev-vdW-DF2": -4.83, "optB88-vdW": -5.07, "spread": "0.80 eV (14%)"}, "reaction_energy_eV": {"r²SCAN+rVV10": -6.79, "rev-vdW-DF2": -5.97, "optB88-vdW": -6.19, "spread": "0.82 eV (12%)"}, "vibrations": "calculated", "log10_prefactor_per_second_at_400_C": 12.8, "notes_on_the_results": {"doubts": ["By r²SCAN+rVV10 at 400 °C its product mostly falls back, so its rate rests on the assumed further step, and would be higher if that is quicker."]}}, "log10_rate_of_the_fastest_reaction_per_site_per_second": {"r²SCAN+rVV10": [2.2, 1.7, 1.4], "rev-vdW-DF2": [2.8, 2.2, 1.8], "optB88-vdW": [2.9, 2.3, 1.9], "spread": [0.7, 0.6, 0.5]}}, "SiO₂": {"cell": "1.45 nm², 101 atoms before the gas, 1×1 k-points and 540 eV", "whole_molecule": {"held_by": "1 bond between its Mo and the face's O and 1 hydrogen bond between its Cl and the face's H", "shortest_distances_Å": {"its Mo to the face's O": 2.28, "its Cl to the face's H": 2.11}, "bader_charge_of_the_bound_molecule_e": -0.04, "binding_energy_eV": {"r²SCAN+rVV10": -1.08, "rev-vdW-DF2": -0.9, "optB88-vdW": -1.18, "HSE06-D3(BJ)": -1.15, "spread": "0.28 eV (26%)"}, "vibrations": "calculated", "desorption": {"log10_prefactor_per_second_at_400_C": 17.6, "log10_rate_constant_per_second": {"r²SCAN+rVV10": [8.3, 10.4, 11.7], "rev-vdW-DF2": [10.0, 11.7, 12.8], "optB88-vdW": [7.4, 9.7, 11.1], "HSE06-D3(BJ)": [7.6, 9.9, 11.3], "spread": [2.6, 2.0, 1.7]}}}, "fastest_reaction_by_r²SCAN+rVV10_at_400_C": {"equation": "O–H* + MoCl₅ → O–MoCl₄* + HCl", "doubts": ["Some of these results are doubtful; see the notes after them."], "sort": "exchange of its Cl with the face's O–H", "lengths_at_its_top_Å": {"O–H, parting": 1.83, "H–Cl, forming": 1.31, "Mo–O, forming": 1.96}, "barrier_eV": {"r²SCAN+rVV10": 0.66, "rev-vdW-DF2": 0.6, "optB88-vdW": 0.56, "HSE06-D3(BJ)": 0.64, "spread": "0.10 eV (15%)"}, "top_eV": {"r²SCAN+rVV10": -0.41, "rev-vdW-DF2": -0.31, "optB88-vdW": -0.62, "HSE06-D3(BJ)": -0.51, "spread": "0.31 eV (76%)"}, "reaction_energy_with_the_by_product_in_the_gas_eV": {"r²SCAN+rVV10": -0.2, "rev-vdW-DF2": -0.15, "optB88-vdW": -0.4, "HSE06-D3(BJ)": -0.35, "spread": "0.25 eV (125%)"}, "the_same_with_the_product_settled_to_a_lower_form_which_the_rates_do_not_use_eV": {"r²SCAN+rVV10": -0.67, "rev-vdW-DF2": -0.5, "optB88-vdW": -0.65, "HSE06-D3(BJ)": -0.72, "spread": "0.22 eV (33%)"}, "desorption_barrier_of_the_by_product_eV": {"r²SCAN+rVV10": 0.34, "rev-vdW-DF2": 0.31, "optB88-vdW": 0.4, "HSE06-D3(BJ)": 0.37, "spread": "0.09 eV (26%)"}, "vibrations": "calculated", "log10_prefactor_per_second_at_400_C": 13.3, "notes_on_the_results": {"doubts": ["Another proposed path, which might be lower, came to nothing in DFT."]}}, "log10_rate_of_the_fastest_reaction_per_site_per_second": {"r²SCAN+rVV10": [3.1, 2.3, 1.8], "rev-vdW-DF2": [2.2, 1.6, 1.2], "optB88-vdW": [4.1, 3.7, 3.1], "HSE06-D3(BJ)": [3.8, 3.0, 2.4], "spread": [1.9, 2.1, 1.9]}, "other_reactions": [{"equation": "MoCl₅ → MoCl₄* + Cl*", "no_result": "DFT followed it, but its top, its product or its rate was unsound, so its values are left out. As calculated it wasn't clearly faster than those that are given, though it might be."}]}}, "inhibitor_on_the_clean_surfaces": {"TiN(100)": {"cell": "1.16 nm², 104 atoms before the gas, 3×3 k-points and 510 eV", "whole_molecule": {"held_by": "1 bond between its Si and the face's N and 2 bonds between its Cl and the face's Ti", "shortest_distances_Å": {"its Si to the face's N": 1.75, "its Cl to the face's Ti": 2.51}, "its_most_stretched_bond": "Si–Cl, by 18%", "bader_charge_of_the_bound_molecule_e": -0.01, "binding_energy_eV": {"r²SCAN+rVV10": -1.6, "rev-vdW-DF2": -1.3, "optB88-vdW": -1.43, "spread": "0.30 eV (19%)"}, "vibrations": "calculated", "desorption": {"log10_prefactor_per_second_at_400_C": 17.6, "log10_rate_constant_per_second": {"r²SCAN+rVV10": [3.4, 6.6, 8.6], "rev-vdW-DF2": [6.3, 8.8, 10.4], "optB88-vdW": [5.0, 7.9, 9.6], "spread": [2.9, 2.2, 1.8]}}}, "fastest_reaction_by_r²SCAN+rVV10_at_400_C": {"equation": "SiMe₂Cl₂ → SiMe₂Cl* + Cl*", "doubts": ["Some of these results are doubtful; see the notes after them."], "sort": "scission of its Si–Cl bond", "lengths_at_its_top_Å": {"Si–Cl, parting": 3.48}, "bader_charge_of_the_gas's_atoms_at_its_end_e": 0.01, "barrier_eV": {"r²SCAN+rVV10": 0.21, "rev-vdW-DF2": 0.21, "optB88-vdW": 0.18, "spread": "0.03 eV (14%)"}, "top_eV": {"r²SCAN+rVV10": -1.4, "rev-vdW-DF2": -1.1, "optB88-vdW": -1.26, "spread": "0.30 eV (21%)"}, "reaction_energy_eV": {"r²SCAN+rVV10": -1.73, "rev-vdW-DF2": -1.41, "optB88-vdW": -1.58, "spread": "0.32 eV (18%)"}, "vibrations": "calculated", "log10_prefactor_per_second_at_400_C": 12.8, "notes_on_the_results": {"doubts": ["By r²SCAN+rVV10 at 400 °C its product mostly falls back, so its rate rests on the assumed further step, and would be higher if that is quicker.", "Another proposed path, which might be lower, came to nothing in DFT."]}}, "log10_rate_of_the_fastest_reaction_per_site_per_second": {"r²SCAN+rVV10": [1.7, 0.0, -2.2], "rev-vdW-DF2": [0.5, -2.3, -4.1], "optB88-vdW": [1.7, -1.0, -3.1], "spread": [1.2, 2.3, 1.9]}}, "SiO₂": {"cell": "1.45 nm², 101 atoms before the gas, 1×1 k-points and 540 eV", "whole_molecule": {"held_by": "1 hydrogen bond between its Cl and the face's H", "shortest_distances_Å": {"its Cl to the face's H": 2.38}, "bader_charge_of_the_bound_molecule_e": 0.03, "binding_energy_eV": {"r²SCAN+rVV10": -0.78, "rev-vdW-DF2": -0.75, "optB88-vdW": -0.99, "HSE06-D3(BJ)": -0.93, "ωB97M-V": -0.82, "spread": "0.24 eV (31%)"}, "vibrations": "calculated", "desorption": {"log10_prefactor_per_second_at_400_C": 16.0, "log10_rate_constant_per_second": {"r²SCAN+rVV10": [9.8, 11.2, 12.1], "rev-vdW-DF2": [10.1, 11.5, 12.3], "optB88-vdW": [7.8, 9.7, 10.8], "HSE06-D3(BJ)": [8.4, 10.1, 11.2], "ωB97M-V": [9.4, 10.9, 11.8], "spread": [2.3, 1.8, 1.5]}}}, "fastest_reaction_by_r²SCAN+rVV10_at_400_C": {"equation": "O–H* + SiMe₂Cl₂ → O–SiMe₂Cl* + HCl", "sort": "exchange of its Cl with the face's O–H", "lengths_at_its_top_Å": {"O–H, parting": 1.0, "Si–Cl, parting": 2.3, "H–Cl, forming": 2.37, "Si–O, forming": 2.0}, "barrier_eV": {"r²SCAN+rVV10": 0.99, "rev-vdW-DF2": 1.04, "optB88-vdW": 1.14, "HSE06-D3(BJ)": 1.15, "ωB97M-V": 1.06, "spread": "0.16 eV (16%)"}, "top_eV": {"r²SCAN+rVV10": 0.21, "rev-vdW-DF2": 0.29, "optB88-vdW": 0.15, "HSE06-D3(BJ)": 0.22, "ωB97M-V": 0.23, "spread": "0.14 eV (67%)"}, "reaction_energy_with_the_by_product_in_the_gas_eV": {"r²SCAN+rVV10": -0.33, "rev-vdW-DF2": -0.32, "optB88-vdW": -0.49, "HSE06-D3(BJ)": -0.42, "ωB97M-V": -0.4, "spread": "0.17 eV (52%)"}, "desorption_barrier_of_the_by_product_eV": {"r²SCAN+rVV10": 0.3, "rev-vdW-DF2": 0.25, "optB88-vdW": 0.31, "HSE06-D3(BJ)": 0.27, "ωB97M-V": 0.26, "spread": "0.06 eV (20%)"}, "vibrations": "calculated", "log10_prefactor_per_second_at_400_C": 11.2}, "log10_rate_of_the_fastest_reaction_per_site_per_second": {"r²SCAN+rVV10": [-2.7, -2.1, -1.7], "rev-vdW-DF2": [-3.5, -2.7, -2.1], "optB88-vdW": [-2.1, -1.6, -1.3], "HSE06-D3(BJ)": [-2.8, -2.2, -1.7], "ωB97M-V": [-2.9, -2.2, -1.8], "spread": [1.4, 1.1, 0.8]}}}, "inhibitor_layers": {"TiN(100)": {"form": "a layer of SiC₂H₆Cl and Cl from SiMe₂Cl₂, held by Si–N and Cl–Ti bonds (SiMe₂Cl₂ → SiC₂H₆Cl* + Cl*)", "doubts": ["Some of these results are doubtful; see the notes after them."], "molecules_in_the_cell": 3, "molecules_per_nm2": 1.7, "height_Å": 4.1, "bonds_to_the_face_of_its_largest_fragment": {"Si–N": {"for_each_molecule": 1.0, "mean_Å": 1.73}, "Cl–Ti": {"for_each_molecule": 1.0, "mean_Å": 2.67}}, "share_of_the_face_hidden_from_above": 0.71, "widest_opening_from_above_Å": 3.4, "widest_opening_with_one_missing_Å": 6.1, "energy_of_adding_the_first_eV": {"r²SCAN+rVV10": -1.71, "rev-vdW-DF2": -1.39, "optB88-vdW": -1.56, "spread": "0.32 eV (19%)"}, "loss_by_heat": {"equation": "C₂H₆ClSi* → CH₃* + CH₃ClSi*", "doubts": ["Only the scission of one of each molecule's Si–C bonds was searched. Its other bonds may part far sooner.", "Some of these results are doubtful; see the notes after them."], "top_eV": {"r²SCAN+rVV10": 1.72, "rev-vdW-DF2": 1.74, "optB88-vdW": 1.77, "spread": "0.05 eV (3%)"}, "reaction_energy_eV": {"r²SCAN+rVV10": 1.3, "rev-vdW-DF2": 1.36, "optB88-vdW": 1.33, "spread": "0.06 eV (5%)"}, "vibrations": "calculated and estimated", "log10_rate_of_crossing_its_top_per_molecule_per_second": {"r²SCAN+rVV10": [-3.1, 0.5, 2.9], "rev-vdW-DF2": [-3.3, 0.4, 2.7], "optB88-vdW": [-3.5, 0.2, 2.6], "spread": [0.4, 0.3, 0.3]}, "notes_on_the_results": {"doubts": ["By r²SCAN+rVV10 at 400 °C its product mostly falls back, so its rate of crossing is an upper limit on its decomposing by this path.", "In C₂H₆ClSi* → CH₃* + CH₃ClSi* nothing was followed to the gas. Its products lie where the path ended, which may be far above their lowest places. So the molecule may decompose nearly as fast as it crosses that top."]}}, "notes_on_the_results": {"doubts": ["The program warned of the cell with 1 molecule (density in vacuum).", "The program warned of the cell with 2 molecules (density in vacuum).", "The program warned of the cell with 3 molecules (density in vacuum).", "The program warned of the cell with 4 molecules (density in vacuum).", "The program warned of the layer with a hole (density in vacuum)."]}}, "SiO₂": {"form": "a layer of SiC₂H₆Cl from SiMe₂Cl₂, held by Si–O bonds, in place of some of the face's H (SiMe₂Cl₂ + H* → SiC₂H₆Cl* + HCl)", "molecules_in_the_cell": 4, "molecules_per_nm2": 2.8, "height_Å": 3.1, "bonds_to_the_face": {"Si–O": {"for_each_molecule": 1.0, "mean_Å": 1.64}}, "share_of_the_face_hidden_from_above": 0.78, "widest_opening_from_above_Å": 2.3, "widest_opening_with_one_missing_Å": 5.5, "face's_protons_left_in_the_cell": {"O–H": 2}, "energy_of_adding_the_first_eV": {"r²SCAN+rVV10": -0.58, "rev-vdW-DF2": -0.55, "optB88-vdW": -0.71, "HSE06-D3(BJ)": -0.66, "ωB97M-V": -0.62, "spread": "0.16 eV (28%)"}, "loss_by_heat": {"equation": "C₂H₆ClOSi* + H* → C₂H₇ClOSi", "doubts": ["Some of these results are doubtful; see the notes after them."], "top_eV": {"r²SCAN+rVV10": 1.94, "rev-vdW-DF2": 1.75, "optB88-vdW": 1.81, "HSE06-D3(BJ)": 1.87, "ωB97M-V": 1.95, "spread": "0.20 eV (10%)"}, "reaction_energy_with_the_by_product_in_the_gas_eV": {"r²SCAN+rVV10": 2.51, "rev-vdW-DF2": 2.23, "optB88-vdW": 2.52, "HSE06-D3(BJ)": 2.51, "ωB97M-V": 2.55, "spread": "0.32 eV (13%)"}, "vibrations": "calculated", "log10_rate_per_molecule_per_second": {"r²SCAN+rVV10": [-5.6, -1.5, 1.0], "rev-vdW-DF2": [-3.8, -0.2, 2.1], "optB88-vdW": [-4.9, -0.6, 1.8], "HSE06-D3(BJ)": [-5.2, -1.1, 1.4], "ωB97M-V": [-5.8, -1.7, 0.9], "spread": [2.0, 1.5, 1.2]}, "notes_on_the_results": {"doubts": ["The step C₂H₆ClOSi* + H* → C₂H₇ClOSi uses up a cell's 2 remaining acidic H, so by itself it can take at most 2 of its 4 molecules, and only thins the layer.", "The layer is crowded, in that its weakest molecule gains 0.3 eV less than a lone one in r²SCAN+rVV10. Any one molecule's loss can relieve that, so a fast loss may only thin the layer."]}}, "loss_by_H₂": {"equation": "C₂H₆ClSi* + H₂ → C₂H₇ClSi + H*", "doubts": ["Some of these results are doubtful; see the notes after them."], "top_eV": {"r²SCAN+rVV10": 2.45, "rev-vdW-DF2": 2.42, "optB88-vdW": 2.49, "HSE06-D3(BJ)": 2.46, "ωB97M-V": 2.6, "spread": "0.18 eV (7%)"}, "reaction_energy_with_the_by_product_in_the_gas_eV": {"r²SCAN+rVV10": 1.37, "rev-vdW-DF2": 1.26, "optB88-vdW": 1.5, "HSE06-D3(BJ)": 1.34, "ωB97M-V": 1.42, "spread": "0.24 eV (18%)"}, "vibrations": "calculated", "log10_rate_per_molecule_per_second": {"r²SCAN+rVV10": [-21.0, -15.6, -12.1], "rev-vdW-DF2": [-20.6, -15.3, -11.9], "optB88-vdW": [-21.3, -15.8, -12.3], "HSE06-D3(BJ)": [-21.0, -15.6, -12.2], "ωB97M-V": [-22.4, -16.7, -13.0], "spread": [1.8, 1.4, 1.1]}, "notes_on_the_results": {"doubts": ["The layer is crowded, in that its weakest molecule gains 0.3 eV less than a lone one in r²SCAN+rVV10. Any one molecule's loss can relieve that, so a fast loss may only thin the layer."]}}, "notes_on_the_results": {"doubts": ["By r²SCAN+rVV10 this form wouldn't be taken up in 100 s at 100 Pa and then stay for a second, between 100 and 300 °C, so the layer may not form."]}}}, "precursor_on_a_full_layer": {"TiN(100)": "It wasn't calculated, since this layer isn't shown to stay at any of these temperatures, by any of the methods.", "SiO₂": {"note": "These take the layer as given, though r²SCAN+rVV10 doesn't show it to stay at 250 or 400 or 550 °C.", "cell": "1.45 nm², with 137 atoms in the slab and its layer, 1×1 k-points and a cutoff of 540 eV", "not_searched": ["The clean face's reaction MoCl₅ → MoCl₄* + Cl* wasn't searched here."], "whole_molecule": {"held_by": "no bond or hydrogen bond, going by distances", "shortest_distances_Å": {"its Cl to an inhibitor's Cl": 3.4}, "height_of_its_Mo_above_the_undisturbed_layer's_highest_heavy_atom_Å": 1.5, "bader_charge_of_the_bound_molecule_e": -0.02, "binding_energy_eV": {"r²SCAN+rVV10": -0.52, "rev-vdW-DF2": -0.46, "optB88-vdW": -0.69, "HSE06-D3(BJ)": -0.65, "spread": "0.23 eV (44%)"}, "vibrations": "estimated", "desorption": {"log10_rate_constant_per_second": {"r²SCAN+rVV10": [12.9, "at once", "at once"], "rev-vdW-DF2": ["at once", "at once", "at once"], "optB88-vdW": [11.3, 12.5, 13.2], "HSE06-D3(BJ)": [11.6, 12.7, "at once"]}}}, "fastest_reaction_by_r²SCAN+rVV10_at_400_C": {"equation": "O–H* + MoCl₅ → O–MoCl₄* + HCl", "sort": "exchange of its Cl with the face's O–H", "lengths_at_its_top_Å": {"O–H, parting": 1.1, "H–Cl, forming": 1.69, "Mo–O, forming": 1.98}, "barrier_eV": {"r²SCAN+rVV10": 1.25, "rev-vdW-DF2": 1.35, "optB88-vdW": 1.29, "HSE06-D3(BJ)": 1.31, "spread": "0.10 eV (8%)"}, "top_eV": {"r²SCAN+rVV10": 0.74, "rev-vdW-DF2": 0.89, "optB88-vdW": 0.61, "HSE06-D3(BJ)": 0.66, "spread": "0.28 eV (38%)"}, "reaction_energy_with_the_by_product_in_the_gas_eV": {"r²SCAN+rVV10": 0.18, "rev-vdW-DF2": 0.28, "optB88-vdW": 0.03, "HSE06-D3(BJ)": 0.05, "spread": "0.25 eV (139%)"}, "desorption_barrier_of_the_by_product_eV": "The products lie under 0.1 eV higher apart than where the path ended, which may be a strained state.", "vibrations": "calculated and from the clean face and estimated", "log10_prefactor_per_second_at_400_C": 10.8}, "log10_rate_of_the_fastest_reaction_per_site_per_second": {"r²SCAN+rVV10": [-9.2, -7.6, -6.5], "rev-vdW-DF2": [-10.7, -8.8, -7.5], "optB88-vdW": [-7.9, -6.6, -5.7], "HSE06-D3(BJ)": [-8.4, -7.0, -6.1], "spread": [2.8, 2.2, 1.8]}, "other_reactions": [{"equation": "O–[C₂H₆ClSi]* + MoCl₅ → O–MoCl₄* + [C₂H₆ClSi]Cl, where the inhibitor's group is in square brackets", "doubts": ["Some of these results are doubtful; see the notes after them."], "r²SCAN+rVV10": {"reaction_energy_with_the_by_product_in_the_gas_eV": 0.22}, "notes_on_the_results": {"doubts": ["Its saddle wasn't followed down to the reactants and the products."]}}]}}, "precursor_on_a_layer_with_one_molecule_missing": {"TiN(100)": "It wasn't calculated, since this layer isn't shown to stay at any of these temperatures, by any of the methods.", "SiO₂": {"note": "These take the layer as given, though r²SCAN+rVV10 doesn't show it to stay at 250 or 400 or 550 °C.", "cell": "1.45 nm², with 128 atoms in the slab and its layer, 1×1 k-points and a cutoff of 540 eV", "not_searched": ["The clean face's reaction MoCl₅ → MoCl₄* + Cl* wasn't searched here."], "whole_molecule": {"held_by": "no bond or hydrogen bond, going by distances", "shortest_distances_Å": {"its Cl to the face's Si": 3.5}, "height_of_its_Mo_above_the_undisturbed_layer's_highest_heavy_atom_Å": 0.2, "bader_charge_of_the_bound_molecule_e": 0.0, "binding_energy_eV": {"r²SCAN+rVV10": -0.67, "rev-vdW-DF2": -0.58, "optB88-vdW": -0.86, "HSE06-D3(BJ)": -0.85, "spread": "0.28 eV (42%)"}, "vibrations": "estimated", "desorption": {"log10_prefactor_per_second_at_400_C": 16.5, "log10_rate_constant_per_second": {"r²SCAN+rVV10": [11.5, 12.6, "at once"], "rev-vdW-DF2": [12.3, "at once", "at once"], "optB88-vdW": [9.6, 11.2, 12.2], "HSE06-D3(BJ)": [9.7, 11.3, 12.2], "spread": [2.7, null, null]}}}, "fastest_reaction_by_r²SCAN+rVV10_at_400_C": {"equation": "O–H* + MoCl₅ → O–MoCl₄* + HCl", "sort": "exchange of its Cl with the face's O–H", "lengths_at_its_top_Å": {"O–H, parting": 1.32, "H–Cl, forming": 1.47, "Mo–O, forming": 1.98}, "barrier_eV": {"r²SCAN+rVV10": 0.92, "rev-vdW-DF2": 0.95, "optB88-vdW": 0.93, "HSE06-D3(BJ)": 1.01, "spread": "0.09 eV (10%)"}, "reaction_energy_with_the_by_product_in_the_gas_eV": {"r²SCAN+rVV10": -0.07, "rev-vdW-DF2": 0.02, "optB88-vdW": -0.22, "HSE06-D3(BJ)": -0.31, "spread": "0.33 eV"}, "desorption_barrier_of_the_by_product_eV": {"r²SCAN+rVV10": 0.3, "rev-vdW-DF2": 0.26, "optB88-vdW": 0.33, "HSE06-D3(BJ)": 0.21, "spread": "0.12 eV (40%)"}, "vibrations": "calculated and from the clean face and estimated", "log10_prefactor_per_second_at_400_C": 11.6}, "log10_rate_of_the_fastest_reaction_per_site_per_second": {"r²SCAN+rVV10": [-3.2, -2.8, -2.4], "rev-vdW-DF2": [-4.4, -3.7, -3.2], "optB88-vdW": [-1.6, -1.5, -1.4], "HSE06-D3(BJ)": [-2.3, -2.1, -1.9], "spread": [2.8, 2.2, 1.8]}}}, "comparison": {"about": "These are calculated steps on ideal slabs, and no forecast of whether or where a film grows, even where the methods agree. A rule that we built on such steps called 22 of 50 published cases of selective deposition rightly (44%), where always saying “no selectivity” gets 25. What follows comes from the same states as the rates above. The precursor's uptake is how often an empty site gains it for at least a second. Where the bound molecule stays that long, every collision is assumed to count, less any that a calculated saddle before that state turns back. Otherwise it's the collisions times the chance of its likeliest reaction that leaves its central atom there. It has a range where a product can fall back or carry that atom off, or where the whole molecule, if it ignored its neighbours, would fill most sites but leaves within a second, as the further step that uses that state up takes a second or no time. Where r²SCAN+rVV10 has a by-product leave within that second, its calculated exit is the further step, and gives no range. By our own criterion the inhibitor stays where a lone molecule takes the layer's form within 100 s at 100 Pa, and then can't return to the gas within a second. A form that loses an H to a metal, or an acidic one to a bare metallic nitride's N or a metal's adsorbed O (whose hop to the metal is assumed), stays instead unless it's over 0.2 eV uphill in free energy, with that H adsorbed or gone as H₂ at 0.1 Pa, and always where we lack the H's energy. The layer is then taken to be complete, unless heat removes one of its molecules, or takes one over the top of a scission on a metal (other than a β hydrogen's), within a second, which may only thin it, and the precursor then has no rate. Nor has it where a form that wouldn't last crosses such a top, or loses one of two fragments other than H, sooner than it returns to the gas. Otherwise, where no form stays the surface is taken to be clean, though a few molecules may still break there, and where only another form does, whose layer wasn't calculated, the precursor has no rate. A layer is full by our own cut-off on what a further molecule gains, and a missing molecule's site is as it was before the inhibitor came. Further bonds, cross-links and reactions of a molecule's leftover ligands are left out, and only a few sorts of loss were searched. A form that has given off a by-product is assumed not to return, though on a hydroxylated oxide it might, by taking a neighbouring OH's proton.", "the_inhibitor's_fate": {"TiN(100)": {"note": "These leave out a possible way of decomposing, which wasn't searched.", "r²SCAN+rVV10": ["doesn't stay", "doesn't stay but may leave fragments", "doesn't stay but may leave fragments"], "rev-vdW-DF2": ["doesn't stay", "doesn't stay but may leave fragments", "doesn't stay but may leave fragments"], "optB88-vdW": ["doesn't stay", "doesn't stay but may leave fragments", "doesn't stay but may leave fragments"]}, "SiO₂": {"r²SCAN+rVV10": ["reacts too slowly to stay", "reacts too slowly to stay", "is thinned by heat"], "rev-vdW-DF2": ["reacts too slowly to stay", "reacts too slowly to stay", "reacts too slowly to stay"], "optB88-vdW": ["reacts too slowly to stay", "stays", "is thinned by heat"], "HSE06-D3(BJ)": ["reacts too slowly to stay", "reacts too slowly to stay", "is thinned by heat"], "ωB97M-V": ["reacts too slowly to stay", "reacts too slowly to stay", "is thinned by heat"]}}, "log10_of_the_precursor's_uptake_on_TiN(100)_over_that_on_SiO₂": {"without the inhibitor": {"r²SCAN+rVV10": [1.0, 1.8, 2.2], "rev-vdW-DF2": [2.0, 2.5, 2.8], "optB88-vdW": [0.0, 0.4, 1.0], "spread": [2.0, 2.1, 1.8]}}, "at_400_C": {"the inhibitor": "By r²SCAN+rVV10, on TiN(100) the inhibitor doesn't stay but may leave fragments, and on SiO₂ it reacts too slowly to stay. On SiO₂ the inhibitor would react in about 10^2.1 s, so a longer dose or a slightly lower barrier would leave some of it. By optB88-vdW, on SiO₂ it stays.", "without the inhibitor": "By r²SCAN+rVV10, on TiN(100) the precursor binds by 6.6 eV and stays, and is assumed to be taken up at every collision, which is an upper limit, as any barrier on its way in is left out. On SiO₂ the precursor is taken up by reacting (O–H* + MoCl₅ → O–MoCl₄* + HCl), at about 10^2 s⁻¹. On SiO₂ that reaction may have an easier way than the one that is given, so the rate may be too low. Its calculated uptake is at least tenfold faster on TiN(100) by r²SCAN+rVV10 and rev-vdW-DF2, but within tenfold on the two by optB88-vdW. It's over 1 s⁻¹ on both by all 3 methods."}}, "run_times": {"about": "Measured hours of all the calculations that this pair draws on, most of which other records share. A card is a GPU.", "programs": ["dft", "dft", "PET-MAD-S 1.6.0", "simple-dftd3 1.7"], "r²SCAN+rVV10": {"core_hours": 820.02}, "rev-vdW-DF2": {"core_hours": 70.9}, "optB88-vdW": {"core_hours": 63.8}, "HSE06-D3(BJ)": {"core_hours": 92.16, "card_hours": 0.06}, "ωB97M-V": {"core_hours": 89.14, "card_hours": 0.02}, "searches, and other runs": {"core_hours": 366.55, "card_hours": 0.18}}}